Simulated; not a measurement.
{"formula": "GaP0.5As0.5", "space_group": "P6_3mc", "property": "random alloy", "of": {"alloy": "GaP1-xAsx", "x": 0.5}, "method": {"name": "r²SCAN on a special quasirandom cell of 112 atoms, at 0 K and without the entropy of mixing; the gap is HSE06's without spin–orbit coupling, self-consistent on one k-point, plus what a dense mesh adds in the end members, and with degenerate band edges averaged", "program": "The DFT code, and icet 4.0 for the arrangement", "known_error": "In our tests on 14 alloys of tetrahedral semiconductors, the gap (with spin–orbit coupling, where that was calculated) was on average 0.2 eV narrower than the measured one (mostly at low temperature); outside the nitrides the bowing was on average 0.1 eV off, and usually too small; and six alloys' interaction parameters lay on average 0.03 eV from those fitted to phase diagrams, usually above."}, "notes": ["A point with no name holds a band edge of an end member, and in the alloy may lie on a valley's slope.", "The distances are means over each shared site's 4 nearest atoms.", "Coordinates of k are in the reciprocal axes of the conventional cell."], "structure": {"cell": {"a": 3.916, "c": 6.461}, "sites": [["Ga", "2b", "1/3", "2/3", 0], [{"P": 0.5, "As": 0.5}, "2b", "1/3", "2/3", 0.3738]], "relaxed_in": "r²SCAN", "starting_structure": "one between the relaxed GaP and GaAs, both begun in the structure of GaP, which is a calculated one from the Open Quantum Materials Database"}, "values": {"band_gap_eV": 1.77, "band_gap_with_spin_orbit_eV": 1.7, "gap_type": "direct", "valence_top_at": "Γ", "conduction_bottom_at": "Γ", "gaps_to_the_conduction_edge_at_other_points_eV": {"near k = (0.45, 0, 0.33)": 1.95, "M": 2.04}, "end_members_gaps_in_this_structure_eV": {"GaP": 2.17, "GaAs": 1.35}, "mixing_energy_meV_per_atom": 5.9, "interaction_parameter_eV_per_shared_site": 0.047, "formation_energy_eV_per_atom": -0.473, "density_g_per_cm3": 4.75, "volume_Å3_per_atom": 21.45, "volume_above_vegards_law_percent": -0.1, "mean_nearest_neighbour_distances_Å": {"Ga–P": 2.37, "Ga–As": 2.44}}, "measured": ["Measured on undoped GaP0.5As0.5 (alloy, F-43m): band gap 2.05 eV.", "Measured on undoped Ga2AsP (alloy, F-43m): band gap 2.0 eV (300 K)."], "ground_state": {"method": "r²SCAN", "program": "dft", "energy_above_hull_meV_per_atom": 16}, "notes_on_the_results": {"notes": ["The gap with spin–orbit coupling is HSE06's, less the 0.07 eV that the coupling takes from r²SCAN's gap in this cell.", "Among measured and predicted phases the hull is of GaAs (F-43m) and GaP (F-43m), and lies 10 meV per atom below the end members in this structure, from which the mixing energy is taken.", "The structure is the supercell's average, in GaP's symmetry, and the atoms lie up to 0.10 Å from its sites. A learned potential took the relaxation's first steps, and DFT finished it.", "The formation energy is relative to α-Ga, black As (not its usual form) and black P (measured enthalpies usually start from red P or else from white P, which lies higher).", "Another structure of this formula, one from Alexandria in space group I-42d, lies 13 meV per atom below the crystal. That structure has a formation energy of −0.486 eV per atom and 21.5 Å³ per atom, and is listed with 8 atoms in its primitive cell. On its own mesh of k-points, that structure's gap is 1.6 eV in r²SCAN."]}, "run_times": {"this_property": ["r²SCAN single point, 2 runs (4 atoms): 3 s (600 k-points) and 4 s (144 k-points, spin-polarised) on 4 vCPUs.", "r²SCAN relaxation (4 atoms, 144 k-points, 4 steps): 3 s on 4 vCPUs (Intel Xeon 6975P-C).", "r²SCAN single point with band energies, 3 runs (4 atoms, 144 k-points): from 8 s (bands at 88 k-points) to 8 s (bands at 15 k-points) on 4 vCPUs, summing to 24 s.", "The learned potential PET-MAD, first guess at the structure, which DFT may not use (4 atoms): 12 s on 4 vCPUs (AMD EPYC).", "r²SCAN single point, 4 runs (4 atoms): from 7 s (144 k-points, spin-polarised) to 15 s (224 k-points) on 4 vCPUs (Intel Xeon), summing to 39 s.", "r²SCAN relaxation (4 atoms, 320 k-points, 4 steps): 7 s on 4 vCPUs (Intel Xeon).", "r²SCAN relaxation (112 atoms, 2×2×2 k-mesh, 4 steps): 3.6 min on 16 vCPUs (Intel Xeon).", "r²SCAN single point with band energies, 4 runs (4 atoms): from 4 s (28 k-points, bands at 3 k-points) to 7 s (320 k-points, bands at 128 k-points) on 4 vCPUs (Intel Xeon), summing to 22 s.", "r²SCAN single point with band energies (112 atoms, 1 k-point, bands at 10 k-points): 1.9 min on 16 vCPUs (Intel Xeon).", "The learned potential PET-MAD, relaxations of the shaken end members, with the choice of their supercell (112 atoms): 56 s on 4 vCPUs (AMD EPYC).", "HSE06 single point with band energies, 4 runs (4 atoms, bands at 3 k-points): from 8 s (28 k-points) to 34 s (196 k-points) on 16 vCPUs, summing to 80 s.", "icet and the learned potential PET-MAD, search for a special quasirandom structure, and its relaxation to start DFT from (112 atoms): 45 s on 4 vCPUs (AMD EPYC).", "r²SCAN+SOC single point with band energies, 2 runs (4 atoms, 28 k-points, bands at 3 k-points): 10 to 14 s each on 4 vCPUs (Intel Xeon).", "r²SCAN+SOC single point with band energies (112 atoms, 1 k-point, bands at 1 k-point): 1.9 min on 16 vCPUs (Intel Xeon).", "HSE06 single point with unfolded bands (112 atoms, 1 k-point, bands at 3 k-points): 52 min on 32 vCPUs (Intel Xeon).", "Together these used 30 vCPU-hours.", "Its runs, timed or not, include those on its pure end members."]}}